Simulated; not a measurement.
{"formula": "TaMoIr6", "space_group": "P4/mmm", "property": "relaxed structure and formation energy", "method": {"name": "r²SCAN", "program": "dft", "known_error": "On alloys and other crystals with few anions or none in our tests, it missed measured formation enthalpies by 0.05 eV per atom and volumes by 1.5% on average. Its competing phases and elements may have used any of our builds. Put on one zero, their energies agreed within 0.13 meV per atom in nine of ten, but about one magnetic run in fifty ended in another state."}, "notes": ["A learned potential took the relaxation's first steps, and DFT finished it. No distortion of lower symmetry was looked for, except any that an order of spins or orbitals brings, so the crystal may be unstable against one.", "The values with spin–orbit coupling rest on a further run, with no atom moved. All the others leave it out.", "The hull is built from a list of measured and predicted phases of these elements, in the same method. Most of those were relaxed by a learned potential and then loosely by DFT, which in a few left the potential's cell as it was.", "In our tests the cohesive energies of 22 transition metals missed by 0.4 eV per atom on average, and a compound carries its elements' errors in proportion.", "The states at the Fermi level are averaged over about 0.1 eV.", "A label such as Ir1 counts that element's sites, in the structure's order.", "The formation energy is relative to bcc Ta, bcc Mo and fcc Ir.", "Our list of phases has no other structure of this formula, so none was compared."], "structure": {"cell": {"a": 5.492, "c": 3.879}, "sites": [["Ta", "1a", 0, 0, 0], ["Mo", "1c", 0.5, 0.5, 0], ["Ir", "2f", 0, 0.5, 0], ["Ir", "4k", 0.2539, 0.2539, 0.5]], "relaxed_in": "r²SCAN", "before_relaxation": {"source": "a calculated one from the Alexandria database", "space_group": "P4/mmm", "cell": {"a": 5.534, "c": 3.9}, "sites": [["Ta", "1a", 0, 0, 0], ["Mo", "1c", 0.5, 0.5, 0], ["Ir", "2f", 0, 0.5, 0], ["Ir", "4k", 0.2538, 0.2538, 0.5]]}}, "values": {"formation_energy_eV_per_atom": -0.515, "energy_above_hull_meV_per_atom": 40, "cohesive_energy_eV_per_atom": 7.56, "band_gap_eV": 0.0, "states_at_fermi_level_per_eV_per_atom": 0.48, "unenhanced_sommerfeld_coefficient_mJ_per_K2_per_mol_of_atoms": 1.13, "density_g_per_cm3": 20.29, "volume_Å3_per_atom": 14.63, "magnetic_order": "none", "formation_energy_with_spin_orbit_eV_per_atom": -0.513, "band_gap_with_spin_orbit_eV": 0.0, "states_at_fermi_level_with_spin_orbit_per_eV_per_atom": 0.48, "dimensions_of_bonding": 3, "is_polar": false, "nearest_neighbours_Å": {"Ir–Ir": 2.7, "Mo–Ir": 2.72, "Ta–Ir": 2.75}, "neighbours": {"Ta": "12 Ir (4 at 2.75 and 8 at 2.77 Å) [cuboctahedron]", "Mo": "12 Ir (8 at 2.72 and 4 at 2.75 Å) [cuboctahedron]", "Ir1": "8 Ir at 2.74 Å, 2 Ta at 2.75 Å and 2 Mo at 2.75 Å [cuboctahedron]", "Ir2": "8 Ir (2 at 2.70, 4 at 2.74 and 2 at 2.79 Å), 2 Mo at 2.72 Å and 2 Ta at 2.77 Å [cuboctahedron]"}, "shortest_distances_of_other_pairs_Å": {"Ta–Ta": 3.88, "Mo–Mo": 3.88, "Ta–Mo": 3.88}, "lowest_mixture_of_other_formulas": [{"formula": "MoIr3", "space_group": "P6_3/mmc", "share_of_atoms": 0.5, "formation_energy_eV_per_atom": -0.36, "structure_is_from": "the Materials Project"}, {"formula": "TaIr3", "space_group": "Pm-3m", "share_of_atoms": 0.5, "formation_energy_eV_per_atom": -0.751, "structure_is_from": "the Materials Project"}], "energy_above_that_mixture_meV_per_atom": 40}, "notes_on_the_results": {"notes": ["No lower state came from starting with parallel or opposed spins."]}, "run_times": {"relaxation_and_ground_state": ["The learned potential PET-MAD, first guess at the structure, which DFT may not use (8 atoms): 13 s on 4 vCPUs (AMD EPYC).", "r²SCAN single point, 11 runs: from 11 s (8 atoms, 72 k-points, spin-polarised) to 81 s (16 atoms, 192 k-points, spin-polarised, light settings) on 4 vCPUs (Intel Xeon), summing to 5.2 min.", "r²SCAN single point (16 atoms, 160 k-points, spin-polarised, light settings): 18 s on 16 vCPUs (Intel Xeon).", "r²SCAN relaxation (8 atoms, 300 k-points, 5 steps): 28 s on 4 vCPUs (Intel Xeon).", "r²SCAN single point with band energies (8 atoms, 350 k-points, bands at 194 k-points): 25 s on 4 vCPUs (Intel Xeon).", "r²SCAN single point with density of states (8 atoms, 250 k-points, 2,000-point k-mesh for the density of states): 40 s on 4 vCPUs (Intel Xeon).", "r²SCAN+SOC single point with density of states (8 atoms, 250 k-points, 2,000-point k-mesh for the density of states): 26 s on 16 vCPUs (Intel Xeon).", "Together these used 40 vCPU-minutes."]}}